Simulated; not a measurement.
{"formula": "KNO3", "space_group": "R3m", "property": "electric field gradients and quadrupole couplings", "method": {"name": "r²SCAN", "program": "dft", "known_error": "In our tests on 74 crystals, 83 quadrupole couplings of various elements lay typically 10% from the measured ones, and within 25% four times in five, though small ones can be far off."}, "notes": ["The gradients are for atoms at rest. Vzz is the tensor's principal value of largest size. A coupling is the size of eQVzz/h, for the isotope's tabulated quadrupole moment Q (Stone, IAEA, INDC(NDS)-0833, 2021).", "The remaining notes are on the crystal's structure and ground state.", "The gap in r²SCAN is typically 20 to 30% too narrow, by our tests."], "caution": "Some of these results are doubtful; see the notes after them.", "structure": {"cell": {"a": 5.446, "c": 8.827}, "sites": [["K", "3a", 0, 0, 0], ["N", "3a", 0, 0, 0.4362], ["O", "9b", 0.1329, 0.8671, 0.4348]], "relaxed_in": "r²SCAN", "starting_structure": "a measured one from the Crystallography Open Database"}, "values": {"sites": {"K": {"Vzz_1e21_V_per_m2": 1.53, "asymmetry": 0.0, "isotope": "39K", "quadrupole_coupling_size_MHz": 2.23, "highest_NQR_line_MHz": 1.12}, "N": {"Vzz_1e21_V_per_m2": -0.049, "asymmetry": 0.0, "Vzz_axis": "along c", "isotope": "14N", "quadrupole_coupling_size_MHz": 0.024, "highest_NQR_line_MHz": 0.018}, "O": {"Vzz_1e21_V_per_m2": 21.6, "asymmetry": 0.85, "isotope": "17O", "quadrupole_coupling_size_MHz": 13.4, "highest_NQR_line_MHz": 3.63}}}, "ground_state": {"method": "r²SCAN", "program": "dft", "energy_above_hull_meV_per_atom": 0, "magnetic_order": "none"}, "notes_on_the_results": {"notes": ["By Löwdin's projections, N's p orbital along the axis of Vzz holds 1.16 electrons, and the two across it 0.98 each on average. These counts move charge from anions to cations, so they compare only between sites with like neighbours, and to about 0.03 electron. In our tests an imbalance of under 0.2 electron followed the gradient poorly.", "Where the asymmetry is near 1, Vzz's sign and axis say little."]}, "run_times": {"this_property": ["r²SCAN single point with electric field gradients (5 atoms, 9×9×9 k-mesh): 5 s on 4 vCPUs (AMD EPYC).", "r²SCAN single point (5 atoms, 9×9×9 k-mesh): 6 s on 4 vCPUs (AMD EPYC).", "Together these used 44 vCPU-seconds."]}}